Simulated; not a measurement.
{"series": "A molecule parts over two of the surface's atoms (the etchant: HF; the surface: hydroxylated tetragonal SrTiO₃(001), SrO-ended, with 3.3 OH that bridge two Sr and 3.3 lattice OH per nm²; the atoms to which its halves are drawn: Ti and OH)", "what_changes": "the proton's relay", "about": "These values are gathered from the members' own records, and the series may have further members that aren't given here. A pair of members is compared in the methods that have both. The methods disagree on it if two put it in opposite orders, each by more than any stated margin, and it's otherwise too close to tell if one is within that margin. Signs are counted likewise. A percentage is null where the mean size is within the margin. Agreement between methods doesn't show that they're right.", "quantities": [{"quantity": "the reaction energy, in eV", "methods_and_checks": ["Plane-wave PAW DFT on slabs in the DFT code, with no zero-point terms. A learned potential proposed the structures, r²SCAN+rVV10 converged them, and any other method is a single point on those. This sort of step hasn't been checked against measurements. Where 17 saddles from the same search were set against experiments, mostly for small molecules on silicon and metals, r²SCAN+rVV10's energy from the gas was off by 0.38 eV on average (70% of their mean size), and too low in 16. RPBE has no dispersion term, so can put a state that dispersion binds, as it does a large adsorbed molecule, far too high. The methods' agreement is therefore also counted without it. A relay comes back unchanged, so it can't change this energy. Any differences here only show which forms of the surface and the product each case's search found."], "members": [{"member": "HF", "note": "Its own record lists a doubt.", "r²SCAN+rVV10": -0.31, "HSE06-D3(BJ)": -0.22, "rev-vdW-DF2": -0.3, "RPBE": -0.55, "ωB97M-V": -0.31}, {"member": "H₂O", "note": "Its own record lists a doubt. It's to the lowest product found, which is at another bond or site than the path. The path's own product lies 0.38 eV lower in r²SCAN+rVV10, but is clearly another equation's.", "r²SCAN+rVV10": -0.32, "HSE06-D3(BJ)": -0.22, "rev-vdW-DF2": -0.3, "RPBE": -0.55, "ωB97M-V": -0.31}, {"member": "NH₃", "note": "Its own record lists a doubt. Its path starts after some of the surface's atoms have changed their bonds, whose barrier wasn't calculated. It's to the lowest product found, which is at another bond or site than the path. The path's own is +0.16 eV in r²SCAN+rVV10.", "r²SCAN+rVV10": -0.31, "HSE06-D3(BJ)": -0.22, "rev-vdW-DF2": -0.3, "RPBE": -0.55, "ωB97M-V": -0.31}, {"member": "none", "note": "Its own record lists a doubt.", "r²SCAN+rVV10": -0.31, "HSE06-D3(BJ)": -0.22, "rev-vdW-DF2": -0.3, "RPBE": -0.55, "ωB97M-V": -0.31}], "agreement": {"margin": 0.03, "all methods but RPBE": {"on_each_member's_sign": {"agree": 4, "disagree": 0}, "on_each_pair's_order": {"agree": 0, "disagree": 0, "too_close_to_tell": 6}}, "all methods": {"on_each_member's_sign": {"agree": 4, "disagree": 0}, "on_each_pair's_order": {"agree": 0, "disagree": 0, "too_close_to_tell": 6}}, "HSE06-D3(BJ) against r²SCAN+rVV10": {"on_each_member's_sign": {"agree": 4, "disagree": 0}, "on_each_pair's_order": {"agree": 0, "disagree": 0, "too_close_to_tell": 6}, "mean_difference": 0.0925, "mean_absolute_difference_as_percent_of_the_mean_size": 29.6, "mean_absolute_difference_in_changes_between_members_as_percent_of_their_mean_size": null}, "rev-vdW-DF2 against r²SCAN+rVV10": {"on_each_member's_sign": {"agree": 4, "disagree": 0}, "on_each_pair's_order": {"agree": 0, "disagree": 0, "too_close_to_tell": 6}, "mean_difference": 0.0125, "mean_absolute_difference_as_percent_of_the_mean_size": 4.0, "mean_absolute_difference_in_changes_between_members_as_percent_of_their_mean_size": null}, "ωB97M-V against r²SCAN+rVV10": {"on_each_member's_sign": {"agree": 4, "disagree": 0}, "on_each_pair's_order": {"agree": 0, "disagree": 0, "too_close_to_tell": 6}, "mean_difference": 0.0025, "mean_absolute_difference_as_percent_of_the_mean_size": 0.8, "mean_absolute_difference_in_changes_between_members_as_percent_of_their_mean_size": null}, "RPBE against r²SCAN+rVV10": {"on_each_member's_sign": {"agree": 4, "disagree": 0}, "on_each_pair's_order": {"agree": 0, "disagree": 0, "too_close_to_tell": 6}, "mean_difference": -0.238, "mean_absolute_difference_as_percent_of_the_mean_size": 76.0, "mean_absolute_difference_in_changes_between_members_as_percent_of_their_mean_size": null}}}]}